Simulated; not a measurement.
{"formula": "Ca2Ir2InGe3", "space_group": "Cm", "property": "orbital make-up of the electronic states", "method": {"name": "r²SCAN, with Löwdin's projections of the states", "program": "our DFT code", "known_error": "In our tests on 61 crystals, our DFT code and VASP agreed within 0.05 eV on a centre and 1 point on a share nine times in ten, but another choice of orbitals often changes a share by 10 to 60% of itself, and typically moves a centre by 0.1 eV, or by 0.3 for an early metal's d and 0.7 for a metal's p."}, "notes": ["Our DFT code projects the states on free atoms' orbitals, made orthogonal by Löwdin's method, and our own script averages over energy, so counts and shares are approximate.", "A shell's centre is the mean energy of the middle 80% of its filled states, over all its element's atoms, and its marks are the means around their 10% and 90% points. Its count includes its share of the bonds, so a formally empty shell has one too.", "Energies are from the Fermi level, and states are counted down to −12 eV, or −17 for In 5s, In 5p, Ge 4s and Ge 4p. A shell may have gaps between its marks, so its centre is a mean and needn't be a level. Weight in a distant band can pull a mark far out, and the centre too.", "Densities of states are of both spins, and are converged to about 5%, except beside narrow peaks and in dips. Those at the Fermi level are averaged over about 0.1 eV, so beside a steep edge they take in its tail.", "The rest of the states lies in shells that aren't named, such as most elements' outer s, or in no orbital, as between the atoms. Most metals' empty p shells aren't projected on, so their neighbours' counts and shares take in part of that weight.", "The empty d shell of Ca is projected on for the shares, and not for the counts.", "The d shell of Ca is wide enough to take in part of the neighbours' states, so its weight at the Fermi level can be too high.", "These states are calculated without spin–orbit coupling, which would split In 5p and Ir 5d."], "values": {"filled_shells": {"Ir 5d": {"electrons_per_atom": 8.2, "centre_eV": -2.87, "lower_mark_eV": -5.1, "upper_mark_eV": -1.2}, "In 5s": {"electrons_per_atom": 1.3, "centre_eV": -5.75, "lower_mark_eV": -8.9, "upper_mark_eV": -1.7}, "In 5p": {"electrons_per_atom": 2.3, "centre_eV": -3.11, "lower_mark_eV": -8.5, "upper_mark_eV": -0.5}, "Ge 4s": {"electrons_per_atom": 1.5, "centre_eV": -8.85, "lower_mark_eV": -11.0, "upper_mark_eV": -3.4}, "Ge 4p": {"electrons_per_atom": 3.0, "centre_eV": -3.42, "lower_mark_eV": -6.8, "upper_mark_eV": -0.7}}, "states_at_the_fermi_level_per_eV_per_atom": 0.37, "mean_states_per_eV_per_atom_in_ranges_from_the_fermi_level": {"−1.5 to 0 eV": 0.5, "−0.3 to 0 eV": 0.41, "0 to 0.3 eV": 0.34, "0 to 1.5 eV": 0.34}, "shares_at_the_fermi_level_percent": {"Ge 4p": 30, "Ir 5d": 28, "Ca 3d": 18, "In 5p": 11, "Ge 4s": 4, "In 5s": 1, "the rest": 8}, "states_at_the_fermi_level_per_eV_per_atom_of_its_element": {"Ca 3d": 0.27, "Ir 5d": 0.41, "In 5s": 0.042, "In 5p": 0.31, "Ge 4s": 0.038, "Ge 4p": 0.3}}, "structure": {"cell": {"a": 10.656, "b": 4.165, "c": 7.106, "beta": 90.57}, "sites": [["Ca", "2a", 0, 0, 0], ["Ca", "2a", 0.1388, 0, 0.5314], ["Ir", "2a", 0.2744, 0, 0.0163], ["Ir", "2a", 0.8543, 0, 0.5462], ["In", "2a", 0.436, 0, 0.3187], ["Ge", "2a", 0.4106, 0, 0.7226], ["Ge", "2a", 0.7148, 0, 0.8351], ["Ge", "2a", 0.7305, 0, 0.2314]], "relaxed_in": "r²SCAN", "starting_structure": "a calculated one from the Open Quantum Materials Database"}, "ground_state": {"method": "r²SCAN", "program": "our DFT code", "energy_above_hull_meV_per_atom": 73, "magnetic_order": "none"}, "notes_on_the_results": {"notes": ["Within 1.5 eV of the Fermi level the density of states, per eV and atom and averaged over about 0.1 eV, is highest (0.61) at −1.20 eV. Within 1.5 eV of the Fermi level it is lowest (0.29) at +1.10 eV."]}, "run_times": {"this_property": ["Our DFT code, r²SCAN single point with density of states, 2 runs (8 atoms, 405 k-points, 2,890-point k-mesh for the density of states): 75 to 81 s each on 16 vCPUs (AMD EPYC).", "Of these, the runs added for the analysis of the shells (methods run: r²SCAN) used 22 vCPU-minutes.", "Of these, the runs added for the analysis of the Fermi level (methods run: r²SCAN) used 20 vCPU-minutes.", "A calculation may also rest on runs that weren't added for it."]}}